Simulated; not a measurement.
{"formula": "TiNbMnFe", "space_group": "P4mm", "property": "magnetocrystalline anisotropy and orbital moments", "method": {"name": "r²SCAN with spin–orbit coupling, in the projected form, by second variation, summed by tetrahedra", "program": "dft", "known_error": "On 20 ferromagnetic metals in our tests, given their measured structures and orders, it had the measured easy direction for 16 and the anisotropy constant within a factor of two for 10, but another order can reverse its sign. r²SCAN has no unique form for spins that can tilt. On 60 random magnets with small cells, in the DFT code but with smearing, older PAW data and coarser k-meshes, the spin–orbit part in its multicollinear form, which we trust less, differed from the projected form's by a median of 21%, and had the other sign for 6. In the projected form, second variation came within 10% of self-consistent runs for 56 of the 58 of those that had both."}, "notes": ["The anisotropy is for 0 K, and includes the dipolar energy. We haven't tested the orbital moments against measurements.", "The remaining notes are on the crystal's structure and ground state.", "r²SCAN can give a metal moments that are too large, or that the real one lacks, and can choose the wrong order."], "values": {"anisotropy_constant_MJ_per_m3": 0.031, "anisotropy_energy_meV_per_magnetic_atom": 0.011, "easy_axis": "c", "direction_is_clear_of_the_k_point_error": false, "orbital_moments_μB": {"spins along c": {"Ti": -0.007, "Nb": -0.004, "Mn": 0.004, "Fe": 0.022}, "spins along a": {"Ti": -0.008, "Nb": -0.003, "Mn": 0.003, "Fe": 0.021}}}, "structure": {"cell": {"a": 3.021, "c": 5.98}, "sites": [["Ti", "1a", 0, 0, 0], ["Nb", "1a", 0, 0, 0.496], ["Mn", "1b", 0.5, 0.5, 0.2473], ["Fe", "1b", 0.5, 0.5, 0.751]], "relaxed_in": "r²SCAN", "starting_structure": "a calculated one from the Alexandria database"}, "ground_state": {"method": "r²SCAN", "program": "dft", "energy_above_hull_meV_per_atom": null, "magnetic_order": "antiferromagnetic"}, "notes_on_the_results": {"notes": ["In the calculated order, spins are parallel out to 4.27 Å, and opposed in all of the Fe–Fe pairs at 5.98 Å and in none at 6.04 Å. The real crystal's pattern can be another.", "Spin–orbit coupling is added to the collinear state by second variation. In r²SCAN the spin moments within atomic spheres are Ti ±0.34, Nb ±0.15, Mn ±0.21, Fe ±1.25 μB. The magnetic atoms are taken to be those of Fe.", "The easy axis comes out as c. Spins at right angles to it, along a, cost 0.0106 meV per magnetic atom more, so K = 0.0312 MJ/m³, to within about 0.0170 from the k-points and how they are summed. K is too near its error, so which direction is easier isn't settled.", "In meV per magnetic atom, the energy along a less that along c is made of +0.0128 from spin–orbit coupling in second variation with smearing, +0.0052 from removing the smearing and −0.0074 from the dipolar fields between the atoms (without a sample's shape). Half the change in each element's spin–orbit energy is Ti −0.0040, Nb +0.0220, Mn −0.0037, Fe −0.0013. That splits what two elements cause together equally between them, and would add up to the first part if second order were exact.", "Orbital moments are means over a site's atoms, projected on orthogonalised (Löwdin) atomic orbitals, in second variation, and positive where parallel to the atom's spin.", "The dipolar part is summed over the spin density of the run without spin–orbit coupling. It leaves out each atom's field on itself, taking an atom to be all the points that lie nearest to it. With touching spheres as the atoms, it would be −0.0063 meV per magnetic atom, in place of −0.0074.", "In its projected form, r²SCAN sees the spin density only along the direction that is being tested, so a tilt of the spins away from that direction has no exchange field.", "The finest k-mesh has 3,456 points. The directions' energies are summed on it by tetrahedra, which have no smearing but converge more slowly with the k-mesh. The density, the spin and orbital moments and the elements' shares have a Gaussian smearing of 0.1 eV. The PAW data and the cutoff, of 561 eV, are the defaults of the DFT code.", "The remaining notes are on the crystal's structure and ground state.", "The energy above the hull isn't given."]}, "run_times": {"this_property": ["r²SCAN single point (8 atoms, 432 k-points, spin-polarised): 22 s on 4 vCPUs (Intel Xeon).", "NumPy and SciPy, dipolar sum over the spin density: 3 s on 4 vCPUs (Intel Xeon).", "r²SCAN single point with force-theorem magnetic anisotropy, continued from the converged state (8 atoms, 432 k-points, 3,456-point k-mesh for the non-self-consistent bands, spin-polarised): 3.6 min on 4 vCPUs (Intel Xeon).", "Together these used 16 vCPU-minutes."]}}